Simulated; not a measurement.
{"film": "NiSi", "face": "NiSi(111)", "precursor": "Ni(Me-amd)2", "co_reactants": ["Si2H6"], "abbreviations": {"HMe-amd": "N,N'-dimethylacetamidine, C4H10N2", "Me-amd": "N,N'-dimethylacetamidinate, C4H9N2"}, "about": "A calculated cycle of thermal atomic layer deposition (ALD), in growth on one face of the film itself, so it says nothing of nucleation on another material. Its values are calculated, and use a measurement only where they say so. The precursor and the process may never have been tried, and volatility wasn't calculated. * marks an adsorbed species, (g) a gas and (s) a solid. Formulas show which atoms are joined, and no multiple bonds.", "caveat": "In rev-vdW-DF2's tests of this slab with Cl, CO and an adatom, a finer k-mesh than the energies' moved an energy of adsorption by up to 0.01 eV (0.8%), a wider cell (where the site was the same) by 0.009 eV (0.7%), and more held layers by 0.03 eV (2.3%), where the percentages are of those energies' mean size.", "series": ["Thermal ALD on NiSi(111) with Si2H6, in which the metal's precursor changes", "Thermal ALD on NiSi(111) from Ni(Me-amd)2, in which the co-reactant changes", "Thermal ALD from Ni(Me-amd)2 and Si2H6, in which the film or its face changes"], "conditions": "Ni(Me-amd)2 at 10 Pa for 2 s, then Si2H6 at 100 Pa for 10 s, each followed by 5 s in vacuum.", "method": {"slab": "The slab was cut from the crystal at rev-vdW-DF2's lattice (a = 5.156, b = 3.364, c = 5.600 Å), and is 8.2 Å thick, with its lowest 57% of atoms held and Ni and Si outermost. In rev-vdW-DF2 it had the lowest surface energy, by only 1 to 3%, of 39 endings of 9 low-index faces that aren't polar, each in its smallest cell, at chemical potentials midway between those of the film's equilibria with its two neighbouring solids.", "dft": "Plane-wave PAW DFT in our DFT code. Each adsorbed fragment and each step was calculated alone on a slab about 11 to 14 Å wide. Learned potentials proposed poses and paths, and rev-vdW-DF2 gave the structures and the adsorbates' harmonic vibrations. r²SCAN+rVV10, optB88-vdW and RPBE are single points on those. optB88-vdW is close kin to rev-vdW-DF2, so their agreement shows little. RPBE has no dispersion, and can leave a molecule unbound on those structures, which acts as a false barrier to its landing, so its kinetics means little for bulky precursors.", "network": "The steps were listed by rule: the loss of each ligand, the scissions of small fragments, chosen transfers of H and of ligands, and the ways to volatile products. A step outside that list may be faster. A metal complex or silane that any of our cycles doses is taken only in the pose in which it lands, even where a step makes it on the face. Some have a form that is lower by 0.2 to about 2 eV, so such a step can be far too slow. A larger ligand breaks down only by the one or two routes that a rough search with the learned potential PET-MAD found easiest, and takes H in one order. That choice matters: for one Ru precursor, adding other cycles' carbon fragments cut the growth 7 to 600 times, and the precursor's own deposition thousands of times.", "rates": "Harmonic transition-state theory, on the adsorbates' own modes less a saddle's lowest, with those under 50 cm⁻¹ raised to that, and ideal gases with their full entropy. There's no tunnelling, and equivalent paths count once. Diffusion and a molecule's landing in its adsorbed state are assumed to have no barrier. An atom joins or leaves a solid, with no barrier, as a bare adatom. On a flat face a lone one usually lies well above the solid, so the last ligand may leave more easily at a real step or island. A metal atom can also do so with one of the face's O, as at a kink, and in a further run with one halogen. Either can give etching, which may or may not be real. Where DFT's layers of a compound film's own elements, or of Al or Zn, gather into islands, atoms also pass straight between those and the solids, which can speed etching as well as growth, though a step's values are a lone adatom's. Other atoms first have to leave theirs.", "simulation": "Our own mean-field rate equations, with 15 sites a nm² and nothing fitted to measurements, ran from the clean face for up to 100 cycles. Residues can go on building up for thousands, so even a growth that isn't marked as still changing may later fall, or stop. By-products never return, one with a metal, Si or B but no C or H leaves no faster than its vapour pressure in that functional allows (where it isn't also a reactant, and the calculated solids and 100 Pa of O2 can make it up; RPBE's is often many powers of ten above the others', and can give false etching), and the face keeps its structure. In a cycle, residues stay on top and block the face, and a solid that their chemical potentials favour is only noted. The precursor was also run by itself, on the steps that all its cycles on this face share, and once more with its metal's carbides, nitrides, oxides and phosphides free to grow and one atomic layer of the film within reach. Any carbon of its own can also become graphite, with no barrier, in a third such run, and in no other. In those three its own O, and its N except on a nitride, are crowded as its other fragments are. No other solid has a surface of its own, so the model can miss the growth of an oxide that ends a real window. The cycles ended sooner only where they repeated exactly, or were very slow to integrate. Any others are marked as still changing if their deposit varied by over 5% plus 0.005 atoms a nm² in the last 30, unless they swing. A swing's mean can depend on the time steps. The metal and each calculated compound of the film's two elements can grow, with no barrier to nucleation or to mixing, though a bare metal atom reaches a compound only through its pure solid, and one atomic layer of the earlier film can react in each cycle, or in the whole of a reactant's run by itself. Many windows rest on that depth. Si or B that nothing takes up stays adsorbed, so its dose limits itself by assumption. Bare foreign adatoms that are under 1e-20 a site name no solid, unless the face also holds islands of them, or bare carbon chains.", "crowding": "A fragment's binding weakens as in DFT's layers of it, or of one with the same two or more atoms other than H, and steeply beyond the densest, which a small cell can make too sharp for a large ligand. Any other, and NH3, is raised by the layer's spreading pressure times its van der Waals footprint, and if it's volatile by at most its binding. Any attraction in DFT's layers is left out, unless single atoms gather into islands. A gas with a calculated vapour pressure counts as volatile above 1e-4 Pa, a sharp switch that can itself start or stop the growth. Only this cycle's own layers lend their curves, so another cycle on this face may crowd the same fragment differently. A molecule that may lie on top of the layer takes almost no room, so one that evaporates slowly can pile up past a layer. A metal complex's saddle is raised as its reactants are, and any other by the mean of its two sides. There are no hydrogen bonds between unlike species, so NH3 and H2O are hindered too much. In 5678 of our rev-vdW-DF2 calculations of a fragment or a saddle in a layer of another, made after this rule was chosen, the mean rise was 0.52 eV, and 0.80 eV by this rule, whose mean error was 0.50 eV (77% of the rises' mean size). 40% of those layers were of O, CO, Cl or F, and 75% on pure metals. A full layer can jam, since a step's products need their whole size in it, which can give a false lack of growth. Growth can be very sensitive to those sizes: making one residue 7% smaller cut one cycle's a hundredfold, and giving fragments that differ only in H their own sizes, in place of one, moved some onsets by over 200 K, in several functionals alike. The model also assumes that H crowds only H, that bare metal atoms crowd only each other, that a co-reactant's own O, N, halogen, Si, B, Al or Zn species crowd only each other (but for O beside a halide or oxide precursor), and that all the rest crowd each other. In DFT's layers those groups do crowd each other. The assumption stands in for a real layer's defects and for reactions on top of it, so the groups' amounts can add up to more than a real face holds. One further run has a single group. Where a layer was calculated in two cells, and its lone fragment binds more strongly in the wider one than in the narrower, that gain counts as part of the crowding here, also for the fragments that take its curve, and so isn't in the printed steps."}, "checks_against_measurements": ["This model missed our pass mark against published processes (70% of each outcome right, and temperatures within 50 K, better than guessing their median and 75% in order). So did an earlier version, whose cases guided its changes. It ran at its own doses, on flat faces, and is fitted to no case, but wasn't built blind to any. Growth counted, self-limited or not, at any temperature that the paper tried, unless one foreign solid stayed favoured. The figures are rev-vdW-DF2's. Its new cases are too few for a pass. Of 6 processes that grew the metal, it grew it in 3, but all of those are just old cases with one more dose. In 6 that grew an oxide or a nitride, it grew no metal, but nothing else either. For 7 precursors, its temperatures of decomposition were a mean 219 K from the published ones (42% of the absolute temperature; +162 K with its sign), or 120 K (23%; +40 K) if their carbon can become graphite, against 85 K for guessing their median. Many of the published ones are only upper bounds, and one is disputed. On the old cases, which are no test of the changes, it grew the metal in 19 of the 24 that did (RPBE in 4, and rev-vdW-DF2 in 2 if every adsorbate crowds every other), and wrongly in 3 of the 11 that didn't. It was off by 78 K (16%; +58 K) in 18 lowest reported temperatures of growth, against 47 K for guessing, and by 267 K (50%; +255 K) in 8 of decomposition, or 126 K (24%; +37 K) with graphite, against 86 K. Temperatures outside 50 to 650 °C count as those ends, and without graphite 9 of the 15 precursors didn't decompose below 650 °C. Most of the processes that grew the metal burn the ligands of Ru, Rh or Ir, and none confirms the model's growth from a chloride, or of a silicide or an aluminide.", "Against the tabulated enthalpies of 26 whole reactions of 12 precursors (halides, carbonyls and RuO₄), for each molecule of precursor, the mean absolute error was 1.57 eV (47% of the mean size) in rev-vdW-DF2, 1.59 (47%) in r²SCAN+rVV10, 1.94 (57%) in optB88-vdW and 1.76 (52%) in RPBE. Every one was too far uphill in every method, so the methods' spread doesn't show this error. VASP repeated three of them in all but RPBE, and was a further 0.05 to 0.36 eV uphill (2% to 13% of the error). In rev-vdW-DF2, 93 differences between them of over 0.3 eV (5.1 on average) were 15% off, and 95% had the right sign. So rev-vdW-DF2 missed our pass mark (0.5 eV and 15%). For 3 that burn two precursors' ligands, the mean absolute error was 5.53 eV (8.9% of the mean size) in rev-vdW-DF2, 4.46 (7.1%) in r²SCAN+rVV10, 5.67 (9.1%) in optB88-vdW and 4.88 (7.8%) in RPBE. So rev-vdW-DF2 missed our pass mark (the same).", "Against 15 barriers of small molecules on Ru, Rh, Ir and NiAl, derived from measurements (three are those of functionals that match molecular beams, one of them RPBE), the mean absolute error was 0.41 eV (46% of the mean size) in rev-vdW-DF2, 0.50 (55%) in r²SCAN+rVV10, 0.35 (39%) in optB88-vdW and 0.16 (18%) in RPBE. On average rev-vdW-DF2 put the 7 from the gas 0.56 eV (77%) too low, the 5 splittings on the surface 0.29 eV (31%) too low and the 3 recombinations 0.28 eV (22%) too high. In rev-vdW-DF2, 29 differences between them of over 0.2 eV (0.87 on average) were 58% off, and 86% had the right sign. So rev-vdW-DF2 missed our pass mark (0.2 eV and 25%, with differences under 50% off and 85% right in sign). RPBE met it. Trends between faces are barely tested. No measured case had a halogen, a precursor or a large ligand, or was on Mo or a silicide.", "Against 9 binding energies of H, O and small molecules on Ru, Rh and Ir, derived from measurements, the mean absolute error was 0.33 eV (29% of the mean size) in rev-vdW-DF2, 0.49 (43%) in r²SCAN+rVV10, 0.33 (29%) in optB88-vdW and 0.29 (25%) in RPBE. In rev-vdW-DF2, all of them were too strong. RPBE's error is mostly that of NH₃ and two alkanes, which it binds too weakly or not at all. In rev-vdW-DF2, 7 differences between them of over 0.2 eV (0.61 on average) were 25% off, and 100% had the right sign. So rev-vdW-DF2 missed our pass mark (0.2 eV and 25%, with differences under 50% off and 85% right in sign). Trends between faces are barely tested. No measured case had a halogen, a precursor or a large ligand, or was on Mo or a compound."], "this_network": {"fragments": 67, "steps": {"with a saddle": 98, "with no saddle on their lowest proposed path": 2}, "layers": 16}, "how_steps_are_given": "Each functional's list is the reaction energy and the barrier (electronic, in eV), and log10 of the rate constant per second at 200, 300 and 400 °C. All are for the bare face, and count from reactants that lie apart, so crowding changes them. A rate is the constant times each reactant's coverage, and a landing's is for one site at its dose's pressure. The bonds and the prefactor are rev-vdW-DF2's, and the prefactor goes with the electronic barrier at 300 °C. The lists of fastest steps rank only scissions, chosen transfers and desorption, and not additions or most other reverse steps, which may be faster.", "cycle": {"simulation": "rev-vdW-DF2's at 150 °C", "outcome": "unlimited growth, off the film's composition, with solid C favoured", "its last cycle's balance for each Ni atom, to two figures, without traces but with side reactions, which an endless supply of gas can make huge": "1.1 Ni(Me-amd)2(g) + 0.25 Si2H6(g) → 0.49 Ni2Si(s) + 0.22 HMe-amd(g) + 0.051 CH3NC(CH3)NCH2(g) + 1.8 CH3CHNCH3(g) + 1.8 HCN(g) + 1.6 H2(g)", "route": "One closed route along that cycle's net flows, for one unit of Ni2Si. Others run beside it, so its net reaction needn't be the balance.", "net": {"reaction": "2 Ni(Me-amd)2(g) + 1/2 Si2H6(g) → Ni2Si(s) + 7/2 HMe-amd(g) + 1/2 CH3CHNCH3(g) + 1/2 HCN(g)", "electronic energy, and free energy at 200, 300 and 400 °C with each gas at 1 bar, in eV": {"rev-vdW-DF2": [-3.51, -4.72, -5.01, -5.3], "r²SCAN+rVV10": [-3.48, -4.69, -4.98, -5.26], "optB88-vdW": [-3.11, -4.32, -4.61, -4.89], "RPBE": [-3.67, -4.88, -5.17, -5.45]}, "agreement": "The functionals agree on the sign at 300 °C, where they differ by up to 0.56 eV, or 11% of its mean size.", "by_other_methods": {"about": "Enthalpy at 298 K, partly from measurement. The gases and the solid's free atoms are in each method, in Gaussians, with rev-vdW-DF2's vibrations. The atoms condense by their elements' measured enthalpies of sublimation (CRC Handbook, 2000), and a compound forms from its elements in rev-vdW-DF2. It has no spin–orbit coupling, whose lowering of a heavy atom would put deposition further downhill. No rate or simulation uses it. Against the tabulated enthalpies of 12 reductions of gaseous halides and oxides by H₂, the mean absolute error was 0.46 eV (20% of the mean size) in ωB97M-V, 0.55 (23%) in ωB97M(2) and 0.35 (15%) in CCSD(T). So ωB97M-V missed our pass mark (0.5 eV and 15%). On the 26 reactions by which the slabs' methods were checked, the mean absolute error was 0.72 eV (21% of the mean size) in ωB97M-V, 0.85 (25%) in ωB97M(2) and 0.32 (9.4%) in CCSD(T). On the 3 that burn ligands, the mean absolute error was 1.68 eV (2.7% of the mean size) in ωB97M-V, 1.68 (2.7%) in ωB97M(2) and 0.32 (2.1%) in CCSD(T) (on the 1 that gave a value). No scored case had Rh or Ir. The double hybrid ωB97M(2) can break down on Ni and Co complexes: it gives 4.0 eV for Ni(CO)4 → Ni + 4 CO, over twice CCSD(T)'s 1.9. No scored case had Co.", "enthalpy_at_25_°C_eV": {"CCSD(T)": -2.93, "ωB97M-V": -4.14, "ωB97M(2)": -2.25}}}, "doses": [{"dose": "Ni(Me-amd)2", "sum": "2 Ni(Me-amd)2(g) + 3 H* → 2 Ni* + 7/2 HMe-amd(g) + 1/2 CH3CHNCH3(g) + 1/2 HCN(g)", "steps": [{"step": "Ni(Me-amd)2(g) → Ni(Me-amd)2*", "times": "2", "rev-vdW-DF2": [-4.87, 0.0, 3.7, 3.7, 3.7], "r²SCAN+rVV10": [-5.34, 0.0, 3.7, 3.7, 3.7], "optB88-vdW": [-4.96, 0.0, 3.7, 3.7, 3.7], "RPBE": [-2.36, 0.0, 3.7, 3.7, 3.7]}, {"step": "Ni(Me-amd)2* → Ni(Me-amd)* + Me-amd*", "times": "2", "rev-vdW-DF2": [-1.25, 0.2, 10.7, 11.1, 11.3], "r²SCAN+rVV10": [-1.33, 0.25, 10.2, 10.7, 11.0], "optB88-vdW": [-1.16, 0.21, 10.6, 11.0, 11.3], "RPBE": [-1.64, 0.15, 11.2, 11.5, 11.7], "bonds_at_the_saddle": "Ni–N 2.19 Å", "log10_prefactor": 12.9}, {"step": "Ni(Me-amd)* → Ni* + Me-amd*", "times": "2", "rev-vdW-DF2": [-0.07, 0.63, 5.7, 6.8, 7.6], "r²SCAN+rVV10": [-0.13, 0.65, 5.4, 6.6, 7.4], "optB88-vdW": [-0.06, 0.62, 5.8, 6.9, 7.7], "RPBE": [0.15, 0.72, 4.6, 6.0, 6.9], "bonds_at_the_saddle": "Ni–N 2.04 Å", "log10_prefactor": 12.3}, {"step": "Me-amd* → CH3CNCH3* + CH3N*", "times": "1/2", "rev-vdW-DF2": [-0.45, 0.5, 8.3, 9.1, 9.7], "r²SCAN+rVV10": [-0.49, 0.49, 8.4, 9.2, 9.8], "optB88-vdW": [-0.49, 0.48, 8.6, 9.4, 9.9], "RPBE": [-0.49, 0.65, 6.8, 7.8, 8.6], "bonds_at_the_saddle": "N–C 1.89 Å", "log10_prefactor": 13.6}, {"step": "CH3N* → CH2N* + H*", "times": "1/2", "rev-vdW-DF2": [-0.19, 1.01, 3.1, 4.7, 5.8], "r²SCAN+rVV10": [-0.33, 1.02, 2.9, 4.6, 5.7], "optB88-vdW": [-0.18, 1.04, 2.7, 4.4, 5.6], "RPBE": [-0.15, 1.11, 1.9, 3.7, 5.0], "bonds_at_the_saddle": "C–H 1.65 Å", "log10_prefactor": 13.5}, {"step": "CH2N* → HCN* + H*", "times": "1/2", "rev-vdW-DF2": [-0.06, 1.41, -0.1, 2.3, 3.9], "r²SCAN+rVV10": [-0.13, 1.5, -1.1, 1.4, 3.2], "optB88-vdW": [-0.04, 1.43, -0.3, 2.1, 3.8], "RPBE": [0.08, 1.39, 0.1, 2.4, 4.1], "bonds_at_the_saddle": "C–H 1.37 Å", "log10_prefactor": 14.7}, {"step": "Me-amd* + H* → HMe-amd*", "times": "7/2", "rev-vdW-DF2": [0.32, 1.04, 2.8, 4.5, 5.7], "r²SCAN+rVV10": [0.37, 1.13, 1.8, 3.7, 5.1], "optB88-vdW": [0.37, 1.16, 1.5, 3.5, 4.9], "RPBE": [0.48, 1.27, 0.3, 2.5, 4.0], "bonds_at_the_saddle": "N–H 1.49 Å", "log10_prefactor": 13.7}, {"step": "HMe-amd* → HMe-amd(g)", "times": "7/2", "rev-vdW-DF2": [2.46, 2.46, -5.5, -1.1, 2.0], "r²SCAN+rVV10": [2.82, 2.82, -9.4, -4.3, -0.7], "optB88-vdW": [2.48, 2.48, -5.7, -1.2, 1.9], "RPBE": [0.95, 0.95, 10.5, 12.2, 13.1], "log10_prefactor": 20.5}, {"step": "CH3CNCH3* + H* → CH3CHNCH3*", "times": "1/2", "rev-vdW-DF2": [0.02, 0.69, 5.5, 6.7, 7.5], "r²SCAN+rVV10": [0.07, 0.73, 5.0, 6.3, 7.2], "optB88-vdW": [0.06, 0.75, 4.9, 6.2, 7.1], "RPBE": [0.21, 0.78, 4.5, 5.8, 6.8], "bonds_at_the_saddle": "C–H 1.49 Å", "log10_prefactor": 12.7}, {"step": "CH3CHNCH3* → CH3CHNCH3(g)", "times": "1/2", "rev-vdW-DF2": [2.23, 2.23, -4.3, -0.3, 2.5], "r²SCAN+rVV10": [2.52, 2.52, -7.3, -2.8, 0.3], "optB88-vdW": [2.23, 2.23, -4.3, -0.3, 2.5], "RPBE": [1.06, 1.06, 8.2, 10.0, 11.2], "log10_prefactor": 19.3}, {"step": "HCN* → HCN(g)", "times": "1/2", "rev-vdW-DF2": [2.14, 2.14, -4.6, -0.8, 1.9], "r²SCAN+rVV10": [2.41, 2.41, -7.6, -3.2, -0.1], "optB88-vdW": [2.06, 2.06, -3.8, -0.1, 2.5], "RPBE": [1.33, 1.33, 3.9, 6.3, 7.9], "log10_prefactor": 18.0}]}, {"dose": "Si2H6", "sum": "2 Ni* + 1/2 Si2H6(g) → Ni2Si(s) + 3 H*", "steps": [{"step": "Si2H6(g) → Si2H6*", "times": "1/2", "rev-vdW-DF2": [-0.45, 0.0, 5.0, 5.0, 4.7], "r²SCAN+rVV10": [-0.6, 0.0, 5.0, 5.0, 4.9], "optB88-vdW": [-0.31, 0.0, 4.3, 3.8, 3.6], "RPBE": [0.38, 0.38, -3.0, -2.2, -1.6]}, {"step": "Si2H6* → SiH3SiH2* + H*", "times": "1/2", "note": "Its lowest proposed path had no saddle. Any further barrier is the height of a pose on that path over the lowest one.", "rev-vdW-DF2": [-1.25, 0.0, 13.0, 13.1, 13.1], "r²SCAN+rVV10": [-1.34, 0.0, 13.0, 13.1, 13.1], "optB88-vdW": [-1.45, 0.0, 13.0, 13.1, 13.1], "RPBE": [-1.41, 0.0, 13.0, 13.1, 13.1], "log10_prefactor": 13.1}, {"step": "SiH3SiH2* → SiH2* + SiH3*", "times": "1/2", "rev-vdW-DF2": [-0.59, 0.11, 10.5, 10.7, 10.8], "r²SCAN+rVV10": [-0.69, 0.06, 11.1, 11.2, 11.2], "optB88-vdW": [-0.55, 0.29, 8.6, 9.1, 9.5], "RPBE": [-0.55, 0.3, 8.5, 9.0, 9.4], "bonds_at_the_saddle": "Si–Si 3.02 Å", "log10_prefactor": 11.7}, {"step": "SiH3* → SiH2* + H*", "times": "1/2", "rev-vdW-DF2": [-0.44, 0.41, 8.4, 9.1, 9.5], "r²SCAN+rVV10": [-0.56, 0.31, 9.4, 9.9, 10.3], "optB88-vdW": [-0.39, 0.54, 7.0, 7.9, 8.6], "RPBE": [-0.4, 0.5, 7.4, 8.2, 8.8], "bonds_at_the_saddle": "Si–H 2.18 Å", "log10_prefactor": 12.6}, {"step": "SiH2* → SiH* + H*", "rev-vdW-DF2": [-0.92, 0.3, 9.6, 10.0, 10.4], "r²SCAN+rVV10": [-1.16, 0.25, 10.1, 10.5, 10.8], "optB88-vdW": [-0.81, 0.41, 8.3, 9.0, 9.5], "RPBE": [-0.87, 0.34, 9.1, 9.6, 10.0], "bonds_at_the_saddle": "Si–H 1.81 Å", "log10_prefactor": 12.7}, {"step": "SiH* → Si* + H*", "rev-vdW-DF2": [-0.28, 0.56, 7.5, 8.5, 9.2], "r²SCAN+rVV10": [-0.32, 0.56, 7.5, 8.5, 9.2], "optB88-vdW": [-0.27, 0.62, 6.9, 8.0, 8.8], "RPBE": [-0.26, 0.6, 7.1, 8.2, 8.9], "bonds_at_the_saddle": "Si–H 2.02 Å", "log10_prefactor": 13.5}, {"step": "Ni* → Ni(s)", "times": "2", "reaction_energy_eV": {"rev-vdW-DF2": 0.51, "r²SCAN+rVV10": 0.51, "optB88-vdW": 0.49, "RPBE": 0.59}}, {"step": "1/2 Ni(s) + Si* → 1/2 NiSi2(s)", "times": "4", "reaction_energy_eV": {"rev-vdW-DF2": -0.02, "r²SCAN+rVV10": 0.07, "optB88-vdW": -0.04, "RPBE": 0.0}}, {"step": "2/3 NiSi2(s) → 1/3 Ni2Si(s) + Si*", "times": "3", "reaction_energy_eV": {"rev-vdW-DF2": -0.34, "r²SCAN+rVV10": -0.43, "optB88-vdW": -0.31, "RPBE": -0.36}}]}]}, "competing_reactions": {"fastest_steps_of_each_reactant_and_ligand": {"Ni(Me-amd)2*": [{"step": "Ni(Me-amd)2* → Ni(Me-amd)* + Me-amd*", "values": "as above"}, {"step": "Ni(Me-amd)2* → Ni(CH3NC(CH3)NCH2)(Me-amd)* + H*", "rev-vdW-DF2": [-1.02, 1.41, -1.2, 1.2, 2.8], "r²SCAN+rVV10": [-1.19, 1.48, -2.0, 0.5, 2.3], "optB88-vdW": [-1.0, 1.42, -1.4, 1.0, 2.7], "RPBE": [-1.09, 1.4, -1.2, 1.2, 2.9], "bonds_at_the_saddle": "C–H 1.92 Å", "log10_prefactor": 13.5}, {"step": "Ni(Me-amd)2* + H* → Ni(Me-amd)* + HMe-amd*", "rev-vdW-DF2": [-0.93, 1.67, -3.2, -0.1, 2.0], "r²SCAN+rVV10": [-0.96, 1.92, -5.8, -2.3, 0.1], "optB88-vdW": [-0.79, 1.73, -3.8, -0.6, 1.6], "RPBE": [-1.16, 1.53, -1.6, 1.1, 3.1], "bonds_at_the_saddle": "Ni–N 3.06 Å, N–H 1.31 Å", "log10_prefactor": 14.6}, {"step": "Ni(Me-amd)2* → Ni(Me-amd)2(g)", "rev-vdW-DF2": [4.87, 4.87, -28.4, -19.6, -13.4], "r²SCAN+rVV10": [5.34, 5.34, -33.3, -23.7, -16.9], "optB88-vdW": [4.96, 4.96, -29.3, -20.4, -14.1], "RPBE": [2.36, 2.36, -1.6, 2.5, 5.4], "log10_prefactor": 23.3}], "Si2H6*": [{"step": "Si2H6* → SiH3SiH2* + H*", "values": "as above"}, {"step": "Si2H6* → Si2H6(g)", "rev-vdW-DF2": [0.45, 0.45, 12.2, 12.9, 13.1], "r²SCAN+rVV10": [0.6, 0.6, 10.6, 11.6, 12.3], "optB88-vdW": [0.31, 0.31, 13.0, 13.1, 13.1], "RPBE": [-0.38, 0.0, 13.0, 13.1, 13.1], "log10_prefactor": 16.9}, {"step": "Si2H6* → 2 SiH3*", "rev-vdW-DF2": [-1.41, 0.53, 7.5, 8.5, 9.1], "r²SCAN+rVV10": [-1.47, 0.53, 7.6, 8.5, 9.1], "optB88-vdW": [-1.6, 0.59, 6.9, 8.0, 8.7], "RPBE": [-1.56, 0.62, 6.6, 7.7, 8.4], "bonds_at_the_saddle": "Si–Si 2.72 Å", "log10_prefactor": 13.1}], "Me-amd*": [{"step": "Me-amd* → CH3CNCH3* + CH3N*", "values": "as above"}, {"step": "Me-amd* → CH3NC(CH3)NCH2* + H*", "rev-vdW-DF2": [-0.11, 1.38, 0.0, 2.3, 3.9], "r²SCAN+rVV10": [-0.18, 1.45, -0.8, 1.6, 3.3], "optB88-vdW": [-0.12, 1.37, 0.1, 2.3, 3.9], "RPBE": [-0.03, 1.58, -2.1, 0.5, 2.3], "bonds_at_the_saddle": "C–H 2.92 Å", "log10_prefactor": 14.4}]}, "the_precursor_alone": {"about": "One dose and purge of the precursor on the clean face at 400 °C, in rev-vdW-DF2's simulation.", "gases_given_off_less_taken_up_per_nm2": {"CH3NC(CH3)NCH2(g)": 18000, "Ni(Me-amd)2(g)": -9600, "H2(g)": 9500, "CH3CHNCH3(g)": 620, "HCN(g)": 590, "HMe-amd(g)": 72, "CH2NH(g)": 22}, "left_on_each_nm2": {"Ni*": 7.8, "N*": 3.9, "Ni(CH3NC(CH3)NCH2)*": 0.97, "CCN*": 0.4}, "one_of_its_routes": "Ni(Me-amd)2(g) → Ni(s) + 2 CH3NC(CH3)NCH2(g) + H2(g)", "steps": [{"step": "Ni(Me-amd)2(g) → Ni(Me-amd)2*", "values": "as above"}, {"step": "Ni(Me-amd)2* → Ni(Me-amd)* + Me-amd*", "values": "as above"}, {"step": "Ni(Me-amd)* → Ni(CH3NC(CH3)NCH2)* + H*", "times": "2", "rev-vdW-DF2": [-0.38, 1.35, 0.0, 2.3, 3.9], "r²SCAN+rVV10": [-0.54, 1.31, 0.5, 2.7, 4.2], "optB88-vdW": [-0.41, 1.43, -0.8, 1.6, 3.3], "RPBE": [-0.27, 1.48, -1.4, 1.1, 2.9], "bonds_at_the_saddle": "C–H 1.69 Å", "log10_prefactor": 14.1}, {"step": "Ni(CH3NC(CH3)NCH2)* → Ni* + CH3NC(CH3)NCH2*", "times": "2", "rev-vdW-DF2": [0.2, 0.81, 3.2, 4.7, 5.7], "r²SCAN+rVV10": [0.24, 0.83, 3.0, 4.6, 5.6], "optB88-vdW": [0.23, 0.88, 2.5, 4.1, 5.3], "RPBE": [0.39, 1.14, -0.3, 1.8, 3.3], "bonds_at_the_saddle": "Ni–N 3.02 Å", "log10_prefactor": 11.8}, {"step": "Ni* + Me-amd* → Ni(Me-amd)*", "rev-vdW-DF2": [0.07, 0.7, 5.7, 7.0, 7.9], "r²SCAN+rVV10": [0.13, 0.78, 4.8, 6.2, 7.2], "optB88-vdW": [0.06, 0.68, 5.9, 7.1, 8.0], "RPBE": [-0.15, 0.57, 7.1, 8.1, 8.8], "bonds_at_the_saddle": "Ni–N 2.04 Å", "log10_prefactor": 13.1}, {"step": "CH3NC(CH3)NCH2* → CH3NC(CH3)NCH2(g)", "times": "2", "rev-vdW-DF2": [3.27, 3.27, -13.8, -8.0, -3.9], "r²SCAN+rVV10": [3.65, 3.65, -17.9, -11.3, -6.7], "optB88-vdW": [3.28, 3.28, -14.0, -8.1, -4.0], "RPBE": [1.87, 1.87, 1.1, 4.3, 6.6], "log10_prefactor": 20.7}, {"step": "2 H* → H2*", "rev-vdW-DF2": [1.15, 1.33, -0.4, 2.0, 3.7], "r²SCAN+rVV10": [1.43, 1.52, -2.3, 0.4, 2.3], "optB88-vdW": [1.15, 1.39, -1.0, 1.5, 3.2], "RPBE": [1.08, 1.35, -0.6, 1.8, 3.5], "bonds_at_the_saddle": "H–H 0.88 Å", "log10_prefactor": 13.7}, {"step": "H2* → H2(g)", "rev-vdW-DF2": [0.07, 0.07, 10.9, 10.9, 10.8], "r²SCAN+rVV10": [0.06, 0.06, 11.0, 11.0, 10.9], "optB88-vdW": [0.08, 0.08, 10.7, 10.7, 10.7], "RPBE": [-0.02, 0.0, 11.8, 11.6, 11.4], "log10_prefactor": 11.5}, {"step": "Ni* → Ni(s)", "values": "as above"}]}, "by_thermodynamics": {"about": "Each reactant's most favourable overall reaction by itself or with the film, whatever its rate, among the calculated solids and this network's gases, by rev-vdW-DF2's free energy at 300 °C.", "Ni(Me-amd)2": {"reaction": "23 NiSi(s) + Ni(Me-amd)2(g) → 12 Ni2Si(s) + Si3N4(s) + 8 SiC(s) + 9 H2(g)", "electronic energy, and free energy at 200, 300 and 400 °C with each gas at 1 bar, in eV": {"rev-vdW-DF2": [-8.22, -13.68, -14.43, -15.18], "r²SCAN+rVV10": [-9.9, -15.35, -16.11, -16.86], "optB88-vdW": [-9.29, -14.75, -15.51, -16.26], "RPBE": [-4.71, -10.17, -10.93, -11.68]}, "agreement": "The functionals agree on the sign at 300 °C, where they differ by up to 5.18 eV, or 36% of its mean size."}, "Si2H6": {"reaction": "2 NiSi(s) + Si2H6(g) → 2 NiSi2(s) + 3 H2(g)", "electronic energy, and free energy at 200, 300 and 400 °C with each gas at 1 bar, in eV": {"rev-vdW-DF2": [-0.56, -1.57, -1.75, -1.94], "r²SCAN+rVV10": [-0.69, -1.7, -1.88, -2.07], "optB88-vdW": [-0.3, -1.3, -1.49, -1.68], "RPBE": [-0.16, -1.17, -1.35, -1.54]}, "agreement": "The functionals agree on the sign at 300 °C, where they differ by up to 0.53 eV, or 33% of its mean size."}}, "decomposition_in_the_gas": {"method": "Single points in Gaussian bases in our DFT code, on PBE0-D3(BJ) structures, for the single steps that a search with the learned potential OrbMol-v2 found likeliest. Saddles have transition-state theory's rates, and bonds that break without one a ceiling, from rejoining at every collision. The rates are for 10 Pa of the vapour in 100 Pa of N2, and are forward ones alone, so less is lost where the products rejoin. Surfaces, chains and routes of several steps aren't counted, and can be far faster. Against 5 measured rates of silanes' and aluminium alkyls' eliminations at high pressure, the rates were off by a mean factor of 18.1 in ωB97M-V, 19.8 in PBE0-D3(BJ) and 86.0 in r²SCAN-D4. As free-energy barriers, in ωB97M-V, 8 differences between them of over 0.2 eV (0.68 on average) were 29% off, and 100% had the right sign. So ωB97M-V missed our pass mark (tenfold, with differences under 50% off and 85% right in sign). No transition metal's rate was checked, nor the slowing at low pressure. These rates aren't in the simulation.", "Ni(Me-amd)2": {"fastest_at_400_°C": "Ni(Me-amd)2 → NiH(Me-amd) + CH3NC(CH3)NCH2", "doubts": ["Some of these results are doubtful; see the notes after them."], "log10 of a ceiling on the calculated channels' forward rate per second at 200, 300 and 400 °C": {"ωB97M-V": [-7.4, -2.3, 1.3], "PBE0-D3(BJ)": [-8.8, -3.4, 0.4], "r²SCAN-D4": [-7.5, -3.5, -0.3], "ωB97M(2)": [-10.5, -4.7, -1.8], "CCSD(T)": [-9.3, -5.1, -1.8]}, "notes_on_the_results": {"doubts": ["The fastest channel, Ni(Me-amd)2 → NiH(Me-amd) + CH3NC(CH3)NCH2, needs a change of spin, so its real rate may be lower by many powers of ten.", "ωB97M-V's energy of Ni(Me-amd)2 → NiH(Me-amd) + CH3NC(CH3)NCH2 is 43 kJ/mol below CCSD(T)'s 326 (both electronic), so the main value is unsure.", "The energy of Ni(Me-amd)2 → NiH(Me-amd) + CH3NC(CH3)NCH2 by ωB97M(2) lies 43 kJ/mol outside the other functionals' 283 to 305 (all electronic). Either side may be wrong."]}}, "Si2H6": {"fastest_at_400_°C": "Si2H6 → SiH4 + SiH2", "doubts": ["Some of these results are doubtful; see the notes after them."], "log10 of the calculated channels' forward rate per second at 200, 300 and 400 °C": {"ωB97M-V": [-7.6, -3.8, -1.2], "PBE0-D3(BJ)": [-9.8, -5.4, -2.5], "r²SCAN-D4": [-9.9, -5.5, -2.6], "ωB97M(2)": [-8.0, -4.1, -1.5], "CCSD(T)": [-8.0, -4.1, -1.5]}, "notes_on_the_results": {"doubts": ["This molecule is one of the check's. At 327 °C and high pressure, ωB97M-V's rate for single molecules is 25 times too fast."]}}}}, "simulated_growth": {"about": "Simulated every 25 °C. Growth is the metal's atoms a nm² in the last cycle, and counts from 0.15. It's unlimited, as in chemical vapour deposition, if it's over 30 or if a dose of the precursor by itself still deposits over a quarter as much after 200 to 1,900 s of it, on the shared steps, which lack any traps or routes that this cycle's add. That deposit may then still be changing, by tenfold or more. What one reactant deposits otherwise is named at about that share, and etching is a net loss of the metal. Such rates assume an endless supply of gas. Self-limited growth needn't be saturated, since the cycle may clear the residues that stop a reactant by itself. A window is where growth is self-limited, the metal's share of the deposit is within 9 at.% of the film's, the precursor doesn't go on depositing with its residues, and no foreign solid is named. One is named only if it's favoured at the end of every dose (in unlimited growth, of the precursor's), among the elements and the incomplete set of compounds, nearly all binary, that were calculated. The face also has to hold over one atom a nm² of each of its foreign elements, even if only in whole ligands, so a solid may be favoured within a window too. Of several, the one that gains most for each of its atoms is named, though another may be more stable. Wherever growth passed those tests as self-limited, up to five cycles were also run with the precursor's dose 100 times as long, and likewise with that of any co-reactant with Al or Zn. The precursor's part of a deposit is its metal, and that co-reactant's is all the rest. Unless that part was then under 4.5 atoms a nm², or under 7.5 times the usual growth, whole runs followed with the dose 10 and 100 times as long, and one that swings gives its mean. A rise from one length to the next is steep if each usual dose's length adds over 0.15 atoms a nm², and over a quarter of the usual growth. Growth doesn't count as self-limited where that part passes 45 atoms a nm² (80 for the precursor on a metal, with a co-reactant of Si or B, or with one of Al or Zn where the precursor alone deposits under 0.15) with or after a steep rise, even if it then levels off. Where the hundredfold dose gave under 45, but over 13.5 and over 22.5 times the usual growth, a dose 1,000 times as long was run too, which counts only if its own rise is steep. All those runs start from the clean face, which a longer dose can poison sooner, so a rise can be missed. The amounts are given up to 400 °C, and not for the further runs. All four functionals put every checked deposition from a halide, a carbonyl or RuO4 too far uphill, by about half of its enthalpy's mean size, so a lack of growth, or etching, may be false even where they agree.", "doubt": "Any metal from the precursor by itself grows at this compound face's rates, though it would soon cover the face, so such growth may be false. As the precursor lands, a ligand already lets go of much of its hold on the metal, so its binding includes that, and its first barriers aren't those of the whole molecule. Whether a search finds such a form is partly chance, and can make similar precursors' binding differ by over 2 eV. The precursor's carbon has no sink in the model's main runs, so any that stays shuts the face, and limits the growth by assumption. A lack of deposition by the precursor alone, or a window's upper end, is therefore no sign that it's stable. In the other limit, if its carbon can also become graphite with no barrier, which may be too easy, the precursor alone first goes on depositing at 150 °C in rev-vdW-DF2. Only bare C atoms and chains become graphite, so any other fragments can jam the face, and delay that by over 100 K. In rev-vdW-DF2 at 350 to 400 °C a dose converts or removes nearly all of the main solid in the one layer within reach, so with a deeper reach it might go on. Near or below the simulated amounts of N*, DFT's layers rebuild the face or react, so their saturation is unsure, and a real face may go on reacting.", "rev-vdW-DF2": {"outcomes": {"50 to 125 °C": "no growth of NiSi, with solid C favoured", "150 to 325 °C": "unlimited growth, off the film's composition, with solid C favoured", "350 to 400 °C": "unlimited growth, off the film's composition, with solid C favoured; a dose converts or removes nearly all of the main solid within reach, so the amounts may depend on that assumed depth", "425 to 450 °C": "unlimited growth, with solid C favoured; a dose converts or removes nearly all of the main solid within reach, so the amounts may depend on that assumed depth", "475 to 525 °C": "unlimited growth, with solid C favoured; a dose converts or removes nearly all of the main solid within reach, so the amounts may depend on that assumed depth; the precursor by itself deposits more if its residues can form Ni3C (which is unstable to its elements at 300 °C, and so stands for an impure film)", "550 to 625 °C": "unlimited growth, off the film's composition, with solid C favoured; a dose converts or removes nearly all of the main solid within reach, so the amounts may depend on that assumed depth; the precursor by itself deposits more if its residues can form Ni3C (which is unstable to its elements at 300 °C, and so stands for an impure film)", "650 °C": "unlimited growth, off the film's composition, with solid C favoured; the precursor by itself deposits more if its residues can form Ni3C (which is unstable to its elements at 300 °C, and so stands for an impure film)"}, "°C": [100, 150, 200, 250, 300, 350, 400], "Ni in a cycle": [0, 0.65, 1.7, 1.4, 2.4, 2100, 9200], "Si in a cycle": [0, 0.33, 3.4, 2.8, 4.8, 4100, 15000], "Ni from the precursor alone, with no sink for its carbon": [0, 0.31, 4.5, 52, 360, 820, 15], "the same if its residues can form solids": [0, 0.31, 4.5, 51, 350, 790, 50], "Ni from the precursor alone, if its residues can form solids, and its carbon graphite, with no barrier": [0, 0.31, 4.5, 51, 410, 2300, 8700], "still_changing_in_the_last_cycle": "125 to 150, 200 to 250 and 300 to 325 °C", "earlier_cycles_that_did_grow_where_the_last_doesn't,_if_ten_or_more": {"125 °C": 68}, "C left in broken ligands by its first dose": [18, 17, 8.3, 21, 11, 8.9, 4.7], "at_125_°C_where_the_cycles_give_no_growth": {"left_on_each_nm2": {"CH2N*": 6.3, "SiN(C(CH3)(NCH3))(CH3)*": 2.8, "Ni*": 2.7, "H*": 2.6}, "most_limiting_step": "CH2N* → HCN* + H*, in the dose and purge of Ni(Me-amd)2. Its barrier on the bare face is 1.41 eV. Made ten times faster both ways, it raises the growth a few cycles later from 0.15 to 0.88, the most of 22 tried that pile up no residue. Over the last 20 of 200 more cycles the mean growth is 0.45 with that haste, and 0.15 without."}}, "r²SCAN+rVV10": {"outcomes": {"50 to 75 °C": "no growth of NiSi, with solid Si3N4 favoured", "100 to 125 °C": "no growth of NiSi, with solid C favoured", "150 to 250 °C": "unlimited growth, off the film's composition, with solid C favoured", "275 to 350 °C": "unlimited growth, off the film's composition, with solid Si3N4 favoured", "375 °C": "no growth of NiSi, with solid C favoured", "400 to 550 °C": "unlimited growth, off the film's composition, with solid C favoured; a dose converts or removes nearly all of the main solid within reach, so the amounts may depend on that assumed depth", "575 to 600 °C": "no growth of NiSi, with solid C favoured; the precursor by itself deposits more if its residues can form Ni3C (which is unstable to its elements at 300 °C, and so stands for an impure film)", "625 to 650 °C": "unlimited growth, off the film's composition, with solid C favoured; the precursor by itself deposits more if its residues can form Ni3C (which is unstable to its elements at 300 °C, and so stands for an impure film)"}, "°C": [100, 150, 200, 250, 300, 350, 400], "Ni in a cycle": [0, 0.68, 0.49, 0.29, 1.2, 0.4, 1300], "Si in a cycle": [0, 0.13, 0.25, 0.57, 2.3, 0.79, 2600], "Ni from the precursor alone, with no sink for its carbon": [0, 0.82, 8.7, 62, 400, 130, 1.5], "the same if its residues can form solids": [0, 0.82, 8.7, 62, 400, 100, 4.7], "Ni from the precursor alone, if its residues can form solids, and its carbon graphite, with no barrier": [0, 0.82, 8.7, 63, 440, 1200, 3000], "still_changing_in_the_last_cycle": "125 to 175, 250 to 275 and 325 to 375 °C", "earlier_cycles_that_did_grow_where_the_last_doesn't,_if_ten_or_more": {"375 °C": 75}, "C left in broken ligands by its first dose": [19, 18, 19, 19, 18, 11, 7.9], "at_125_°C_where_the_cycles_give_no_growth": {"left_on_each_nm2": {"Ni*": 7.8, "CH2N*": 6.5, "SiN(C(CH3)(NCH3))(CH3)*": 2.8, "H*": 2.7}, "most_limiting_step": "Ni(Me-amd)* → Ni(CH3NC(CH3)NCH2)* + H*, in the dose and purge of Si2H6. Its barrier on the bare face is 1.31 eV. Made ten times faster both ways, it raises the growth a few cycles later from 0.089 to 0.43, the most of 6 tried that pile up no residue. Over the last 20 of 200 more cycles the mean growth is 1.7 with that haste, and 0.12 without."}}, "optB88-vdW": {"outcomes": {"50 to 125 °C": "no growth of NiSi, with solid C favoured", "150 °C": "self-limited growth, off the film's composition, with solid C favoured", "175 °C": "unlimited growth, off the film's composition, with solid C favoured", "200 °C": "unlimited growth, off the film's composition, with solid C favoured; the precursor by itself deposits more if its residues can form Ni3C (which is unstable to its elements at 300 °C, and so stands for an impure film)", "225 °C": "growth, off the film's composition, with solid Si3N4 favoured; the deposit rises steeply with a longer dose of Ni(Me-amd)2, to several layers; the precursor by itself deposits more if its residues can form Ni3C (which is unstable to its elements at 300 °C, and so stands for an impure film)", "250 °C": "growth, off the film's composition, with solid Si3N4 favoured; a dose converts or removes nearly all of the main solid within reach, so the amounts may depend on that assumed depth; the deposit rises steeply with a longer dose of Ni(Me-amd)2, to several layers", "275 to 400 °C": "unlimited growth, off the film's composition, with solid C favoured; a dose converts or removes nearly all of the main solid within reach, so the amounts may depend on that assumed depth", "425 °C": "unlimited growth, off the film's composition, with solid C favoured; a dose converts or removes nearly all of the main solid within reach, so the amounts may depend on that assumed depth; the precursor by itself deposits more if its residues can form Ni3C (which is unstable to its elements at 300 °C, and so stands for an impure film)", "450 to 550 °C": "unlimited growth, with solid C favoured; a dose converts or removes nearly all of the main solid within reach, so the amounts may depend on that assumed depth; the precursor by itself deposits more if its residues can form Ni3C (which is unstable to its elements at 300 °C, and so stands for an impure film)", "575 to 650 °C": "unlimited growth, off the film's composition, with solid C favoured; a dose converts or removes nearly all of the main solid within reach, so the amounts may depend on that assumed depth; the precursor by itself deposits more if its residues can form Ni3C (which is unstable to its elements at 300 °C, and so stands for an impure film)"}, "°C": [100, 150, 200, 250, 300, 350, 400], "Ni in a cycle": [0, 0.28, 1.0, 17, 59, 420, 2000], "Si in a cycle": [0, 0.14, 2.1, 35, 120, 850, 3900], "Ni from the precursor alone, with no sink for its carbon": [0, 0.058, 0.71, 2.7, 1.7, 14, 150], "the same if its residues can form solids": [0, 0.058, 1.2, 2.4, 1.7, 13, 480], "Ni from the precursor alone, if its residues can form solids, and its carbon graphite, with no barrier": [0, 0.058, 1.2, 3.7, 45, 370, 1800], "atoms a nm² in a cycle with longer doses of Ni(Me-amd)2": {"225 °C": {"times as long": [1, 10, 100], "Ni": [4.6, 39, 260], "Si": [9.2, 79, 520]}, "250 °C": {"times as long": [1, 10, 100], "Ni": [17, 57, 780], "Si": [35, 110, 1200]}}, "still_changing_in_the_last_cycle": "200 to 225 °C", "C left in broken ligands by its first dose": [18, 18, 12, 5.7, 3.7, 2.3, 0.9], "at_125_°C_where_the_cycles_give_no_growth": {"left_on_each_nm2": {"CH2N*": 8.3, "SiN(C(CH3)(NCH3))(CH3)*": 2.8, "H*": 2.6, "Ni*": 2.6}, "most_limiting_step": "2 H* → H2*, in the dose and purge of Si2H6. Its barrier on the bare face is 1.39 eV. Made ten times faster both ways, it raises the growth a few cycles later from 0.039 to 0.08, the most of 17 tried that pile up no residue. Over the last 20 of 200 more cycles the mean growth is 0.082 with that haste, and 0.04 without."}}, "RPBE": {"outcomes": {"50 to 125 °C": "no growth of NiSi, with solid Si3N4 favoured", "150 °C": "no growth of NiSi, with solid C favoured", "175 to 225 °C": "self-limited growth, off the film's composition, with solid C favoured", "250 to 650 °C": "unlimited growth, off the film's composition, with solid C favoured"}, "°C": [100, 150, 200, 250, 300, 350, 400], "Ni in a cycle": [0, 0.097, 0.39, 1.1, 5.5, 88, 980], "Si in a cycle": [0, 0.044, 0.15, 0.42, 1.0, 2.2, 4.2], "Ni from the precursor alone, with no sink for its carbon": [0.015, 0.015, 0.037, 0.45, 5.4, 87, 980], "Ni from the precursor alone, if its residues can form solids, and its carbon graphite, with no barrier": [0.015, 0.015, 0.037, 0.44, 5.4, 87, 980], "atoms a nm² in a cycle with longer doses of Ni(Me-amd)2": {"225 °C": {"times as long": [1, 10, 100], "Ni": [0.67, 1.2, 12], "Si": [0.26, 0.26, 0.26]}}, "still_changing_in_the_last_cycle": "100 °C", "earlier_cycles_that_did_grow_where_the_last_doesn't,_if_ten_or_more": {"150 °C": 19}, "C left in broken ligands by its first dose": [13, 7.0, 0.88, 1.7, 11, 7.1, 1.9], "at_150_°C_where_the_cycles_give_no_growth": {"left_on_each_nm2": {"Ni*": 2.7, "H*": 2.6, "Ni(Me-amd)*": 1.7, "Ni(CH3NC(CH3)NCH2)*": 0.81}, "most_limiting_step": "None was confirmed. Making Me-amd* → CH3CNCH3* + CH3N* ten times faster both ways raises the growth a few cycles later from 0.097 to 0.16, the most of 17 tried that pile up no residue, but that gain fades. Over the last 20 of 200 more cycles the mean growth is 0.11 with that haste, and 0.096 without. No other step was followed so long."}}, "rev-vdW-DF2, if every adsorbate crowds every other": {"50 to 125 °C": "no growth of NiSi, with solid Si3N4 favoured", "150 °C": "no growth of NiSi, with solid C favoured", "175 to 225 °C": "no growth of NiSi, with solid Si3N4 favoured", "250 to 275 °C": "unlimited growth, off the film's composition, with solid C favoured", "300 to 350 °C": "no growth of NiSi", "375 to 650 °C": "unlimited growth, off the film's composition, with solid C favoured"}}, "one_simulated_cycle": {"about": "Cycle 100 of rev-vdW-DF2's simulation at 150 °C, on each nm². Only the largest amounts are given.", "doses": [{"dose": "Ni(Me-amd)2", "gases_given_off_less_taken_up": {"CH3CHNCH3(g)": 1.1, "Ni(Me-amd)2(g)": -0.69, "HCN(g)": 0.58, "H2(g)": 0.22, "HMe-amd(g)": 0.15, "CH3NC(CH3)NCH2(g)": 0.023}, "left_after_its_purge": {"CH2N*": 5.0, "SiN(C(CH3)(NCH3))(CH3)*": 2.8, "Ni*": 2.7, "H*": 2.6, "CH2*": 1.6, "N*": 1.6}, "change_in_solids": {"Ni3Si2(s)": -0.053, "NiSi(s)": -0.03}}, {"dose": "Si2H6", "gases_given_off_less_taken_up": {"H2(g)": 0.8, "HCN(g)": 0.6, "Si2H6(g)": -0.17, "CH3CHNCH3(g)": 0.076, "CH3NC(CH3)NCH2(g)": 0.01, "CH2NH(g)": 0.0083}, "left_after_its_purge": {"CH2N*": 4.5, "SiN(C(CH3)(NCH3))(CH3)*": 2.8, "H*": 2.6, "Ni*": 2.3, "CH2*": 1.6, "N*": 1.6}, "change_in_solids": {"Ni2Si(s)": 0.34, "Ni3Si2(s)": 0.056, "NiSi(s)": 0.032}}], "atoms_still_piling_up_in_each_cycle": {"Ni": 0.036, "H": 0.019, "C": 0.0094, "N": 0.0092}}, "simulated_window_up_to_400_°C": {"rev-vdW-DF2": "none", "r²SCAN+rVV10": "none", "optB88-vdW": "none", "RPBE": "none", "agreement": "No functional has one.", "rev-vdW-DF2, if every adsorbate crowds every other": "none", "self-limited growth, without the window's other conditions": {"rev-vdW-DF2": "none", "r²SCAN+rVV10": "none", "optB88-vdW": "150 °C", "RPBE": "175 to 225 °C"}}}